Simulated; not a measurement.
{"formula": "Y2RhIr3Si4", "space_group": "P-4m2", "property": "electric field gradients and quadrupole couplings", "method": {"name": "r²SCAN", "program": "dft", "known_error": "In our tests on 74 crystals, 83 quadrupole couplings of various elements lay typically 10% from the measured ones, and within 25% four times in five, though small ones can be far off."}, "notes": ["Spin–orbit coupling is left out, which can move the gradients at and beside Ir. In our tests it moved some heavy elements' by next to nothing, and Bi's in Bi₂Se₃ by over half."], "caution": "Some of these results are doubtful; see the notes after them.", "structure": {"cell": {"a": 4.109, "c": 9.802}, "sites": [["Y", "2g", 0, 0.5, 0.2546], ["Rh", "1a", 0, 0, 0], ["Ir", "1b", 0.5, 0.5, 0], ["Ir", "2g", 0, 0.5, 0.6293], ["Si", "1c", 0.5, 0.5, 0.5], ["Si", "1d", 0, 0, 0.5], ["Si", "2g", 0, 0.5, 0.8705]], "relaxed_in": "r²SCAN", "starting_structure": "a calculated one from the Alexandria database"}, "values": {"sites": null}, "ground_state": {"method": "r²SCAN", "program": "dft", "energy_above_hull_meV_per_atom": 30, "magnetic_order": "none"}, "notes_on_the_results": {"notes": ["The gradients are for atoms at rest. Vzz is the tensor's principal value of largest size, in 10²¹ V/m², and η its asymmetry. C_Q is the size of eQVzz/h, for ¹⁹¹Ir, which has spin 3/2 and Q = +816 mb (Stone, IAEA, INDC(NDS)-0833, 2021). A site's number counts its element's sites in the structure's order. None is given as a value, since a gradient at Ir didn't settle.", "At Ir1, Vzz = +14.8 along c and η = 0, so ¹⁹¹Ir has C_Q = 292 MHz and its NQR line at 146 MHz.", "The gradient at Ir2 didn't settle, since its Vzz of about +1.77 changes by 0.55 on a coarser mesh of k-points.", "By Löwdin's projections, Ir1's d orbitals hold 8.11 electrons, and dxy + dx²−y² − (dxz + dyz)/2 − dz² is −0.17, with z along the axis of Vzz. These counts move charge from anions to cations, so they compare only between sites with like neighbours, and to about 0.03 electron. A positive imbalance makes Vzz more positive, but uneven p orbitals, which aren't counted, often outweigh it.", "Vzz at other sites: Y +3.97, Rh +3.68, Si1 −1.62, Si2 −1.54, Si3 −2.08.", "At another element's site that isn't called unsure, a coarser mesh of k-points may change the gradient by up to a quarter, or by 0.04 × 10²¹ V/m² where it is small.", "The remaining notes are on the crystal's structure and ground state.", "Another structure of this formula, one built by analogy with a form of Nd₂Ru₃RhSi₄, in space group P-4m2 too but with its atoms arranged differently, lies 30 meV per atom below the crystal."]}, "run_times": {"this_property": ["r²SCAN single point with electric field gradients (10 atoms, 2,352 k-points, 800 eV cutoff): 77 s on 16 vCPUs (AMD EPYC).", "r²SCAN single point with electric field gradients (10 atoms, 1,152 k-points, 800 eV cutoff): 3.2 min on 4 vCPUs (Intel Xeon).", "r²SCAN single point (10 atoms, 576 k-points): 31 s on 4 vCPUs (Intel Xeon).", "Together these used 35 vCPU-minutes."]}}